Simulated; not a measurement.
{"formula": "Y3Zn3Ge", "space_group": "Imm2", "property": "Bader charges", "method": {"name": "r²SCAN, with Bader's analysis of the density", "program": "our DFT code", "known_error": "In our tests on over 100 crystals, our DFT code's and VASP's mean charges of an element differed by 0.01 e in the median, and by about 0.3 e at most, in perchlorates, where our DFT code's match a calculation with all the electrons."}, "notes": ["Sites are numbered by element in the order of the structure's list, and are given only where an element's atoms differ by 0.05 e or more.", "A Bader charge is not an oxidation state: in a salt it's usually smaller, and in an alloy it also counts how the atoms share the space.", "Our own script averages the atoms' charges, and gives any maximum of the density on a bond between two like atoms of a non-metal or metalloid to those atoms.", "Electrons between the atoms, as in an electride, count as an atom's unless the density has a maximum there.", "The remaining notes are on the crystal's structure and ground state.", "r²SCAN can give a metal moments that are too large, or that the real one lacks, and can choose the wrong order."], "caution": "The crystal's structure or ground state is in some doubt; see the notes after the results.", "structure": {"cell": {"a": 4.025, "b": 4.125, "c": 18.788}, "sites": [["Y", "2a", 0, 0, 0], ["Y", "2a", 0, 0, 0.375], ["Y", "2b", 0, 0.5, 0.1799], ["Zn", "2a", 0, 0, 0.5437], ["Zn", "2a", 0, 0, 0.8261], ["Zn", "2b", 0, 0.5, 0.7516], ["Ge", "2b", 0, 0.5, 0.6213]], "relaxed_in": "r²SCAN", "starting_structure": "a calculated one from the Alexandria database"}, "values": {"mean_charges_e": {"Y": 1.57, "Zn": -1.09, "Ge": -1.41}, "charges_of_unlike_sites_e": {"Y1": 1.51, "Y2": 1.5, "Y3": 1.68, "Zn1": -1.18, "Zn2": -1.35, "Zn3": -0.75}, "mean_basin_volumes_Å3": {"Y": 18.1, "Zn": 25.3, "Ge": 26.0}}, "ground_state": {"method": "r²SCAN", "program": "our DFT code", "energy_above_hull_meV_per_atom": 98, "magnetic_order": "antiferromagnetic", "kind_of_order_is_decided_in_this_method": false}, "notes_on_the_results": {"notes": ["The remaining notes are on the crystal's structure and ground state.", "The magnetic order is undecided, since the lowest states are too close to rank with confidence."]}, "run_times": {"this_property": ["Our DFT code, r²SCAN single point with Bader charges (14 atoms, 288 k-points, spin-polarised): 1.8 min on 16 vCPUs (Intel Xeon)."]}}